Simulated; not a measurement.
{"formula": "TlBiCuCl6", "space_group": "C2", "property": "magnetic ground state among collinear orders", "method": {"name": "r²SCAN+U+rVV10 (U = 3 eV on Cu)", "program": "dft", "known_error": "It can choose the wrong order, or give one to a crystal that really has none, and on three antiferromagnets of divalent Cu in our tests, r²SCAN with a U made the strongest coupling 1.3 to 1.9 times the measured one. Its competing phases and elements may have used any of our builds. Put on one zero, their energies agreed within 0.13 meV per atom in nine of ten, but about one magnetic run in fifty ended in another state."}, "notes": ["The moments are spins alone, and a site's is that within a sphere whose radius is about 0.4 of its atom's shortest bond.", "A label such as Cl1 counts that element's sites, in the structure's order.", "The values with spin–orbit coupling rest on a further run, with no atom moved and the spins started along c. All the others leave it out.", "In our tests on five chlorides and bromides, the gap in r²SCAN with a U was up to 1.5 eV too narrow.", "Where Cu is beyond divalent, the gap and the moments can be false: r²SCAN with a U gave both to LaCuO₃, whose films are paramagnetic metals (Wang et al., arXiv:2504.07369, 2025)."], "caution": "Some of these results are doubtful; see the notes after them.", "values": {"magnetic_order": "antiferromagnetic", "kind_of_order_is_decided_in_this_method": true, "net_moment_μB_per_formula_unit": 0.0, "site_moments_μB": {"Cu": [0.59, -0.59], "Cl1": [0.08, -0.08], "Cl2": [0.07, -0.07]}, "with_spin_orbit": {"sizes_of_spin_moments_μB": {"Cu": 0.59}}, "without_it_on_the_same_k_points": {"sizes_of_spin_moments_μB": {"Cu": 0.59}}, "list_of_orders": [{"order": "the ground state's order (spins opposed in half of the Cu–Cu pairs at 6.65 Å and none at 6.71 Å)", "energy_meV_per_magnetic_atom": -1.8}, {"order": "spins opposed in none of the Cu–Cu pairs at 6.65 Å and all at 6.71 Å", "energy_meV_per_magnetic_atom": -1.6}, {"order": "spins opposed in all of the Cu–Cu pairs at 6.65 Å and all at 6.71 Å", "energy_meV_per_magnetic_atom": -1.3}, {"order": "parallel spins", "energy_meV_per_magnetic_atom": 0}]}, "structure": {"cell": {"a": 6.94, "b": 11.356, "c": 6.706, "beta": 94.35}, "sites": [["Tl", "2a", 0, 0, 0], ["Bi", "2b", 0, 0.6653, 0.5], ["Cu", "2b", 0, 0.3231, 0.5], ["Cl", "4c", 0.1263, 0.4645, 0.7176], ["Cl", "4c", 0.1665, 0.1804, 0.6922], ["Cl", "4c", 0.1888, 0.8069, 0.7541]], "relaxed_in": "r²SCAN+U+rVV10 (U = 3 eV on Cu)", "starting_structure": "a calculated one from the Alexandria database"}, "ground_state": {"method": "r²SCAN+U+rVV10", "program": "dft", "energy_above_hull_meV_per_atom": 54}, "notes_on_the_results": {"notes": ["By their coarse meshes of k-points, the list's energies can be several meV off.", "Spins are opposed in half of the Cu–Cu pairs at 6.65 Å and in none at 6.71 Å. The spins form alternating (110) layers, 5.9 Å apart. With its spins parallel, the net moment is 1.00 μB per formula unit, which counts the spin outside the spheres too.", "This is the lowest state found from seven collinear starts. The list's distances and energies, per Cu, are from rougher runs with fewer k-points, on the structure relaxed from parallel spins. With the full k-points, and relaxed only where that promised a gain, this state lies 1.8 meV per Cu below parallel spins. Relaxing this order promised next to no gain, so its structure is the one to which the parallel start relaxed. The list leaves out further states, from +0.4 up.", "The electrons with a U may settle in several states, and this is the lowest that a search found in this cell."]}}